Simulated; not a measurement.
{"material": "amorphous GaScO₃ on GaN", "family": "amorphous insulators on GaN and silicon carbide", "design": {"channel": "GaN", "host": "Ga", "guest": "Sc", "share": 0.5, "nitrogen": 0}, "what": "one periodic stack of amorphous GaScO₃ and GaN(0001), with two interfaces", "formula": "Ga144Sc24H18N120O81", "method": "Quenched from the melt with the learned potential PET-MAD, and partly relaxed in r²SCAN with the channel's inner planes held. The barriers use this stack's line-up, HSE06 edges for the channel, and dielectric-dependent PBE0 edges for the vibrating glass. The channel is two mirrored halves, whose backs are capped with hydrogen and face each other across a gap.", "check_against_measurements": {"summary": "Barriers for holes were compared with 18 photoemission values from three groups, mostly of simple oxides on GaN. A change of insulator within one group's values was 0.63 eV off, against 1.03 eV for predicting no change, but among the metal oxides alone it was hardly better than predicting no change. Barriers for electrons failed the same check (1.6 eV off, no better than no change), and oxynitrides, the interface's own dipole and the other properties are unchecked.", "properties": {"barrier for holes": {"bar": "missed, with an error in a change of 0.63 eV, where 0.5 was allowed and predicting no change gives 1.03", "least_change_taken_as_resolved": "0.65 eV"}}, "failed": {"barrier for electrons": "an error in a change of 1.63 eV, against a bar of 0.50 and 1.60 for predicting no change"}}, "known_limit": "Against 12 measured cases on GaN and SiC, ten of this method's conduction edges were within about 0.8 eV, as often high as low. MgO's was about 3 eV too low, and that of an oxide of Al and Ti 1.5 eV too high. So a change in the barrier for electrons between insulators was no better than predicting none.", "caveats": ["By our own rule, a cell is partly crystallised if its cations' strongest Bragg peak is over half a perfect crystal's. Glassy ones have 0.15 to 0.4 of it, and some lie between.", "The hybrid's gaps of these glasses can miss those of real films by about 2 eV either way. Silica's is 9.9 eV against a measured 8.9 (Afanas'ev and Stesmans, 2000), and MgO's barriers on GaN are 2.3 eV for holes and 0.1 for electrons, against a measured 1.2 and 2.8 (Supardan and colleagues, 2019)."], "against_photoemission": "This very pair wasn't compared. In the check's Ga₂O₃ on GaN, the insulator's conduction edge over the channel's valence edge is 0.38 eV below one group's measured value, and the barrier for holes is within 0.1 eV of one group's measured value. This design may miss by another amount.", "quench_ps": 13.8, "partly_crystallised": false, "strongest_bragg_peak_of_the_cations": 0.331, "barriers_ev": {"electrons": 1.436, "holes": 0.837}, "r2scan_gap_at_one_k_point_ev": 2.047, "largest_force_left_ev_angstrom": 0.097, "structure_from_learned_potential": {"lattice_angstrom": [[9.567, 5.524, 0.0], [-9.567, 5.524, 0.0], [0.0, 0.0, 46.149]], "sites_fractional": [["Ga", 0.0012, 0.4991, 0.6088], ["Ga", 0.169, 0.8339, 0.6071], ["Ga", 0.0013, 0.0011, 0.6073], ["Ga", 0.1662, 0.3347, 0.6073], ["Ga", 0.3335, 0.6652, 0.6078], ["Ga", 0.3346, 0.1683, 0.608], ["Ga", 0.5013, 0.5035, 0.6079], ["Ga", 0.6682, 0.8353, 0.6083], ["Ga", 0.5008, 0.0014, 0.6091], ["Ga", 0.6671, 0.3345, 0.6086], ["Ga", 0.8333, 0.6689, 0.6076], ["Ga", 0.8337, 0.17, 0.6095], ["N", 0.1671, 0.6657, 0.5943], ["N", 0.3352, 0.0018, 0.5943], ["N", 0.1679, 0.168, 0.5941], ["N", 0.3334, 0.5, 0.5938], ["N", 0.4995, 0.8343, 0.5945], ["N", 0.501, 0.3357, 0.5945], ["N", 0.6688, 0.6703, 0.5935], ["N", 0.8349, 0.003, 0.595], ["N", 0.6658, 0.1676, 0.5945], ["N", 0.8348, 0.5013, 0.5948], ["N", 0.0016, 0.8344, 0.5939], ["N", 0.9991, 0.3322, 0.5937], ["Ga", 0.1666, 0.666, 0.5519], ["Ga", 0.3341, 0.0004, 0.5519], ["Ga", 0.167, 0.167, 0.5518], ["Ga", 0.3335, 0.5, 0.5517], ["Ga", 0.4999, 0.8337, 0.5521], ["Ga", 0.5004, 0.3338, 0.552], ["Ga", 0.667, 0.6674, 0.5516], ["Ga", 0.8333, 0.0007, 0.5522], ["Ga", 0.6665, 0.1667, 0.5522], ["Ga", 0.8336, 0.5, 0.5522], ["Ga", 0.0001, 0.8333, 0.5516], ["Ga", 0.9995, 0.3328, 0.5518], ["N", 0.0, 0.5, 0.5378], ["N", 0.1667, 0.8333, 0.5378], ["N", 0.0, 0.0, 0.5378], ["N", 0.1667, 0.3333, 0.5378], ["N", 0.3333, 0.6667, 0.5378], ["N", 0.3333, 0.1667, 0.5378], ["N", 0.5, 0.5, 0.5378], ["N", 0.6667, 0.8333, 0.5378], ["N", 0.5, 0.0, 0.5378], ["N", 0.6667, 0.3333, 0.5378], ["N", 0.8333, 0.6667, 0.5378], ["N", 0.8333, 0.1667, 0.5378], ["Ga", 0.0, 0.5, 0.4954], ["Ga", 0.1667, 0.8333, 0.4954], ["Ga", 0.0, 0.0, 0.4954], ["Ga", 0.1667, 0.3333, 0.4954], ["Ga", 0.3333, 0.6667, 0.4954], ["Ga", 0.3333, 0.1667, 0.4954], ["Ga", 0.5, 0.5, 0.4954], ["Ga", 0.6667, 0.8333, 0.4954], ["Ga", 0.5, 0.0, 0.4954], ["Ga", 0.6667, 0.3333, 0.4954], ["Ga", 0.8333, 0.6667, 0.4954], ["Ga", 0.8333, 0.1667, 0.4954], ["N", 0.1667, 0.6667, 0.4816], ["N", 0.3333, 1.0, 0.4816], ["N", 0.1667, 0.1667, 0.4816], ["N", 0.3333, 0.5, 0.4816], ["N", 0.5, 0.8333, 0.4816], ["N", 0.5, 0.3333, 0.4816], ["N", 0.6667, 0.6667, 0.4816], ["N", 0.8333, 1.0, 0.4816], ["N", 0.6667, 0.1667, 0.4816], ["N", 0.8333, 0.5, 0.4816], ["N", 0.0, 0.8333, 0.4816], ["N", 1.0, 0.3333, 0.4816], ["Ga", 0.1667, 0.6667, 0.4391], ["Ga", 0.3333, 1.0, 0.4391], ["Ga", 0.1667, 0.1667, 0.4391], ["Ga", 0.3333, 0.5, 0.4391], ["Ga", 0.5, 0.8333, 0.4391], ["Ga", 0.5, 0.3333, 0.4391], ["Ga", 0.6667, 0.6667, 0.4391], ["Ga", 0.8333, 1.0, 0.4391], ["Ga", 0.6667, 0.1667, 0.4391], ["Ga", 0.8333, 0.5, 0.4391], ["Ga", 0.0, 0.8333, 0.4391], ["Ga", 1.0, 0.3333, 0.4391], ["N", 0.0, 0.5, 0.4253], ["N", 0.1667, 0.8333, 0.4253], ["N", 0.0, 0.0, 0.4253], ["N", 0.1667, 0.3333, 0.4253], ["N", 0.3333, 0.6667, 0.4253], ["N", 0.3333, 0.1667, 0.4253], ["N", 0.5, 0.5, 0.4253], ["N", 0.6667, 0.8333, 0.4253], ["N", 0.5, 0.0, 0.4253], ["N", 0.6667, 0.3333, 0.4253], ["N", 0.8333, 0.6667, 0.4253], ["N", 0.8333, 0.1667, 0.4253], ["Ga", 0.0, 0.5, 0.3829], ["Ga", 0.1667, 0.8333, 0.3829], ["Ga", 0.0, 0.0, 0.3829], ["Ga", 0.1667, 0.3333, 0.3829], ["Ga", 0.3333, 0.6667, 0.3829], ["Ga", 0.3333, 0.1667, 0.3829], ["Ga", 0.5, 0.5, 0.3829], ["Ga", 0.6667, 0.8333, 0.3829], ["Ga", 0.5, 0.0, 0.3829], ["Ga", 0.6667, 0.3333, 0.3829], ["Ga", 0.8333, 0.6667, 0.3829], ["Ga", 0.8333, 0.1667, 0.3829], ["N", 0.1667, 0.6667, 0.369], ["N", 0.3333, 1.0, 0.369], ["N", 0.1667, 0.1667, 0.369], ["N", 0.3333, 0.5, 0.369], ["N", 0.5, 0.8333, 0.369], ["N", 0.5, 0.3333, 0.369], ["N", 0.6667, 0.6667, 0.369], ["N", 0.8333, 1.0, 0.369], ["N", 0.6667, 0.1667, 0.369], ["N", 0.8333, 0.5, 0.369], ["N", 0.0, 0.8333, 0.369], ["N", 1.0, 0.3333, 0.369], ["H", 0.3333, 1.0, 0.3469], ["H", 0.1667, 0.1667, 0.3469], ["H", 0.3333, 0.5, 0.3469], ["H", 0.5, 0.8333, 0.3469], ["H", 0.6667, 0.6667, 0.3469], ["H", 0.6667, 0.1667, 0.3469], ["H", 0.8333, 0.5, 0.3469], ["H", 0.0, 0.8333, 0.3469], ["H", 1.0, 0.3333, 0.3469], ["Ga", 0.9987, 0.4979, 0.0005], ["Ga", 0.1652, 0.8277, 0.0008], ["Ga", 0.9999, 0.997, 0.0018], ["Ga", 0.1651, 0.3293, 0.9993], ["Ga", 0.3368, 0.665, 0.9991], ["Ga", 0.3309, 0.1627, 0.0019], ["Ga", 0.5028, 0.4952, 0.9996], ["Ga", 0.6666, 0.8311, 0.0009], ["Ga", 0.4995, 0.9975, 0.0002], ["Ga", 0.6643, 0.3266, 0.9997], ["Ga", 0.8328, 0.6646, 0.0008], ["Ga", 0.8339, 0.1664, 0.0013], ["N", 0.1686, 0.6627, 0.0136], ["N", 0.3321, 0.9953, 0.0141], ["N", 0.1658, 0.1646, 0.0148], ["N", 0.3348, 0.4963, 0.0125], ["N", 0.5007, 0.8324, 0.0142], ["N", 0.5001, 0.3291, 0.014], ["N", 0.6652, 0.6636, 0.014], ["N", 0.833, 0.9985, 0.0143], ["N", 0.6658, 0.1631, 0.0144], ["N", 0.8289, 0.4956, 0.014], ["N", 0.9998, 0.8296, 0.0146], ["N", 0.0014, 0.3326, 0.014], ["Ga", 0.1673, 0.6661, 0.0561], ["Ga", 0.3334, 0.9992, 0.0564], ["Ga", 0.1666, 0.1669, 0.0567], ["Ga", 0.3336, 0.4996, 0.0555], ["Ga", 0.5, 0.8333, 0.0563], ["Ga", 0.5006, 0.3332, 0.0563], ["Ga", 0.6664, 0.6661, 0.0563], ["Ga", 0.8332, 0.9998, 0.0565], ["Ga", 0.6664, 0.1664, 0.0565], ["Ga", 0.8325, 0.4992, 0.0562], ["Ga", 0.0001, 0.8327, 0.0566], ["Ga", 0.0007, 0.3335, 0.0563], ["N", 0.0, 0.5, 0.0701], ["N", 0.1667, 0.8333, 0.0701], ["N", 0.0, 0.0, 0.0701], ["N", 0.1667, 0.3333, 0.0701], ["N", 0.3333, 0.6667, 0.0701], ["N", 0.3333, 0.1667, 0.0701], ["N", 0.5, 0.5, 0.0701], ["N", 0.6667, 0.8333, 0.0701], ["N", 0.5, 0.0, 0.0701], ["N", 0.6667, 0.3333, 0.0701], ["N", 0.8333, 0.6667, 0.0701], ["N", 0.8333, 0.1667, 0.0701], ["Ga", 0.0, 0.5, 0.1126], ["Ga", 0.1667, 0.8333, 0.1126], ["Ga", 0.0, 0.0, 0.1126], ["Ga", 0.1667, 0.3333, 0.1126], ["Ga", 0.3333, 0.6667, 0.1126], ["Ga", 0.3333, 0.1667, 0.1126], ["Ga", 0.5, 0.5, 0.1126], ["Ga", 0.6667, 0.8333, 0.1126], ["Ga", 0.5, 0.0, 0.1126], ["Ga", 0.6667, 0.3333, 0.1126], ["Ga", 0.8333, 0.6667, 0.1126], ["Ga", 0.8333, 0.1667, 0.1126], ["N", 0.1667, 0.6667, 0.1264], ["N", 0.3333, 1.0, 0.1264], ["N", 0.1667, 0.1667, 0.1264], ["N", 0.3333, 0.5, 0.1264], ["N", 0.5, 0.8333, 0.1264], ["N", 0.5, 0.3333, 0.1264], ["N", 0.6667, 0.6667, 0.1264], ["N", 0.8333, 1.0, 0.1264], ["N", 0.6667, 0.1667, 0.1264], ["N", 0.8333, 0.5, 0.1264], ["N", 0.0, 0.8333, 0.1264], ["N", 1.0, 0.3333, 0.1264], ["Ga", 0.1667, 0.6667, 0.1688], ["Ga", 0.3333, 1.0, 0.1688], ["Ga", 0.1667, 0.1667, 0.1688], ["Ga", 0.3333, 0.5, 0.1688], ["Ga", 0.5, 0.8333, 0.1688], ["Ga", 0.5, 0.3333, 0.1688], ["Ga", 0.6667, 0.6667, 0.1688], ["Ga", 0.8333, 1.0, 0.1688], ["Ga", 0.6667, 0.1667, 0.1688], ["Ga", 0.8333, 0.5, 0.1688], ["Ga", 0.0, 0.8333, 0.1688], ["Ga", 1.0, 0.3333, 0.1688], ["N", 0.0, 0.5, 0.1827], ["N", 0.1667, 0.8333, 0.1827], ["N", 0.0, 0.0, 0.1827], ["N", 0.1667, 0.3333, 0.1827], ["N", 0.3333, 0.6667, 0.1827], ["N", 0.3333, 0.1667, 0.1827], ["N", 0.5, 0.5, 0.1827], ["N", 0.6667, 0.8333, 0.1827], ["N", 0.5, 0.0, 0.1827], ["N", 0.6667, 0.3333, 0.1827], ["N", 0.8333, 0.6667, 0.1827], ["N", 0.8333, 0.1667, 0.1827], ["Ga", 0.0, 0.5, 0.2251], ["Ga", 0.1667, 0.8333, 0.2251], ["Ga", 0.0, 0.0, 0.2251], ["Ga", 0.1667, 0.3333, 0.2251], ["Ga", 0.3333, 0.6667, 0.2251], ["Ga", 0.3333, 0.1667, 0.2251], ["Ga", 0.5, 0.5, 0.2251], ["Ga", 0.6667, 0.8333, 0.2251], ["Ga", 0.5, 0.0, 0.2251], ["Ga", 0.6667, 0.3333, 0.2251], ["Ga", 0.8333, 0.6667, 0.2251], ["Ga", 0.8333, 0.1667, 0.2251], ["N", 0.1667, 0.6667, 0.239], ["N", 0.3333, 1.0, 0.239], ["N", 0.1667, 0.1667, 0.239], ["N", 0.3333, 0.5, 0.239], ["N", 0.5, 0.8333, 0.239], ["N", 0.5, 0.3333, 0.239], ["N", 0.6667, 0.6667, 0.239], ["N", 0.8333, 1.0, 0.239], ["N", 0.6667, 0.1667, 0.239], ["N", 0.8333, 0.5, 0.239], ["N", 0.0, 0.8333, 0.239], ["N", 1.0, 0.3333, 0.239], ["H", 0.3333, 1.0, 0.2611], ["H", 0.1667, 0.1667, 0.2611], ["H", 0.3333, 0.5, 0.2611], ["H", 0.5, 0.8333, 0.2611], ["H", 0.6667, 0.6667, 0.2611], ["H", 0.6667, 0.1667, 0.2611], ["H", 0.8333, 0.5, 0.2611], ["H", 0.0, 0.8333, 0.2611], ["H", 1.0, 0.3333, 0.2611], ["Sc", 0.4896, 0.1816, 0.6751], ["O", 0.3115, 0.0906, 0.7515], ["Sc", 0.8578, 0.1799, 0.8776], ["O", 0.2783, 0.3829, 0.8028], ["Sc", 0.667, 0.0048, 0.6736], ["O", 0.7517, 0.0076, 0.716], ["O", 0.9501, 0.4809, 0.7961], ["O", 0.3883, 0.4455, 0.8556], ["O", 0.4737, 0.2781, 0.912], ["O", 0.2814, 0.4829, 0.7], ["O", 0.8536, 0.0128, 0.9188], ["O", 0.0249, 0.0007, 0.648], ["Ga", 0.0363, 0.4723, 0.8884], ["O", 0.3189, 0.987, 0.9202], ["O", 0.3945, 0.2086, 0.805], ["Sc", 0.672, 0.0028, 0.9367], ["Sc", 0.0872, 0.0182, 0.8811], ["Ga", 0.8357, 0.3449, 0.9406], ["O", 0.5943, 0.6382, 0.6977], ["Ga", 0.4528, 0.2146, 0.8732], ["O", 0.3314, 0.654, 0.6486], ["O", 0.7216, 0.0435, 0.8488], ["O", 0.1569, 0.8196, 0.9603], ["O", 0.2337, 0.6044, 0.7928], ["O", 0.4327, 0.6365, 0.7476], ["Ga", 0.6773, 0.5249, 0.9355], ["O", 0.9864, 0.339, 0.696], ["Ga", 0.972, 0.9591, 0.7821], ["O", 0.0115, 0.1365, 0.8672], ["O", 0.6535, 0.3006, 0.9587], ["O", 0.1688, 0.6442, 0.6937], ["O", 0.0408, 0.8486, 0.7677], ["Ga", 0.2432, 0.0447, 0.8238], ["Ga", 0.8727, 0.415, 0.7591], ["O", 0.9735, 0.5002, 0.9615], ["O", 0.0207, 0.5762, 0.7434], ["Ga", 0.0868, 0.4173, 0.7919], ["O", 0.1165, 0.0855, 0.808], ["O", 0.3271, 0.1558, 0.9617], ["O", 0.0207, 0.8104, 0.7011], ["Ga", 0.008, 0.8321, 0.6613], ["O", 0.4563, 0.3966, 0.7578], ["O", 0.6547, 0.8438, 0.6481], ["O", 0.1404, 0.1503, 0.7017], ["Ga", 0.2784, 0.859, 0.8498], ["O", 0.2717, 0.7922, 0.7477], ["O", 0.2722, 0.1674, 0.8586], ["Sc", 0.016, 0.2265, 0.7265], ["O", 0.5427, 0.6028, 0.8036], ["O", 0.0014, 0.994, 0.9618], ["O", 0.491, 0.8166, 0.6936], ["Ga", 0.006, 0.1698, 0.9378], ["O", 0.5948, 0.3528, 0.8519], ["Ga", 0.5057, 0.6815, 0.6658], ["O", 0.6695, 0.4509, 0.7981], ["O", 0.0021, 0.8536, 0.9163], ["Sc", 0.6288, 0.7904, 0.7284], ["O", 0.0035, 0.4706, 0.648], ["Sc", 0.5522, 0.9603, 0.8733], ["Sc", 0.169, 0.2881, 0.8425], ["Ga", 0.1475, 0.4668, 0.6712], ["O", 0.1315, 0.6437, 0.9088], ["O", 0.3294, 0.1717, 0.6485], ["O", 0.6967, 0.3338, 0.7461], ["O", 0.8093, 0.4868, 0.9191], ["Sc", 0.2359, 0.5908, 0.732], ["Sc", 0.9882, 0.6622, 0.9339], ["O", 0.5034, 0.0054, 0.9594], ["Ga", 0.381, 0.5711, 0.786], ["O", 0.3714, 0.7699, 0.8609], ["O", 0.665, 0.3402, 0.649], ["O", 0.6715, 0.8329, 0.9605], ["O", 0.1587, 0.146, 0.9178], ["Ga", 0.0003, 0.6307, 0.7058], ["O", 0.7212, 0.7062, 0.7498], ["Ga", 0.8397, 0.3372, 0.6714], ["Sc", 0.1307, 0.9909, 0.7274], ["Sc", 0.331, 0.3353, 0.9324], ["O", 0.6719, 0.1143, 0.9033], ["O", 0.2606, 0.8896, 0.8105], ["O", 0.8125, 0.9544, 0.7909], ["Sc", 0.6743, 0.5153, 0.6725], ["O", 0.3473, 0.9948, 0.6992], ["O", 0.1615, 0.4469, 0.8673], ["Ga", 0.3805, 0.9743, 0.7376], ["O", 0.5248, 0.5366, 0.6468], ["Ga", 0.1638, 0.9916, 0.9404], ["O", 0.1354, 0.8948, 0.857], ["O", 0.9988, 0.2663, 0.8163], ["Ga", 0.8394, 0.8426, 0.936], ["O", 0.1607, 0.3075, 0.9595], ["O", 0.9606, 0.3153, 0.9154], ["O", 0.8825, 0.3745, 0.8639], ["Ga", 0.6316, 0.5599, 0.773], ["O", 0.1637, 0.827, 0.6474], ["O", 0.8363, 0.4952, 0.6911], ["Sc", 0.324, 0.8271, 0.6731], ["O", 0.3777, 0.5222, 0.915], ["O", 0.1647, 0.3256, 0.6478], ["Ga", 0.4737, 0.1477, 0.9395], ["Ga", 0.1726, 0.1739, 0.6629], ["O", 0.064, 0.0984, 0.7529], ["O", 0.6687, 0.1831, 0.6938], ["Ga", 0.5132, 0.6802, 0.9356], ["Sc", 0.3168, 0.8051, 0.9317], ["O", 0.8353, 0.1762, 0.9608], ["Sc", 0.487, 0.4111, 0.8238], ["O", 0.6764, 0.6816, 0.9185], ["O", 0.5143, 0.4818, 0.9588], ["O", 0.8309, 0.6748, 0.9605], ["Sc", 0.7693, 0.3834, 0.8284], ["O", 0.509, 0.3537, 0.6946], ["O", 0.4907, 0.0004, 0.6498], ["O", 0.367, 0.6892, 0.9597], ["O", 0.8111, 0.1704, 0.6491], ["O", 0.4356, 0.0425, 0.8621], ["Sc", 0.5545, 0.231, 0.7765], ["Sc", 0.2611, 0.23, 0.7743], ["Sc", 0.1344, 0.7369, 0.7793], ["Sc", 0.8026, 0.1102, 0.8067], ["O", 0.8686, 0.2365, 0.7548], ["O", 0.8417, 0.686, 0.648], ["O", 0.5505, 0.0546, 0.7549], ["Sc", 0.4366, 0.4593, 0.7167], ["Ga", 0.7068, 0.1496, 0.7313], ["O", 0.5068, 0.8307, 0.9131], ["Sc", 0.3577, 0.5807, 0.8746], ["O", 0.1448, 0.3908, 0.7539], ["O", 0.6869, 0.2127, 0.8053]]}, "structure_after_r2scan": {"lattice_angstrom": [[9.567, 5.524, 0.0], [-9.567, 5.524, 0.0], [0.0, 0.0, 46.149]], "sites_fractional": [["Ga", 0.0006, 0.4991, 0.6082], ["Ga", 0.1687, 0.8337, 0.6069], ["Ga", 0.0012, 0.0014, 0.607], ["Ga", 0.1661, 0.3349, 0.6071], ["Ga", 0.3323, 0.664, 0.6076], ["Ga", 0.334, 0.1681, 0.6079], ["Ga", 0.5012, 0.5031, 0.6074], ["Ga", 0.6678, 0.835, 0.6077], ["Ga", 0.5006, 0.0013, 0.6085], ["Ga", 0.6669, 0.3347, 0.6083], ["Ga", 0.8329, 0.6691, 0.6076], ["Ga", 0.833, 0.1697, 0.609], ["N", 0.167, 0.6658, 0.594], ["N", 0.3347, 0.0019, 0.5941], ["N", 0.1676, 0.1683, 0.5939], ["N", 0.3332, 0.4996, 0.5935], ["N", 0.4986, 0.8335, 0.5942], ["N", 0.5006, 0.3351, 0.5943], ["N", 0.6687, 0.6703, 0.5932], ["N", 0.8347, 0.0028, 0.5947], ["N", 0.6655, 0.1679, 0.5941], ["N", 0.8343, 0.5018, 0.5946], ["N", 0.0013, 0.8346, 0.5937], ["N", 0.9991, 0.3322, 0.5935], ["Ga", 0.1666, 0.6661, 0.5518], ["Ga", 0.334, 0.0005, 0.5519], ["Ga", 0.1671, 0.1672, 0.5517], ["Ga", 0.3334, 0.5, 0.5516], ["Ga", 0.4997, 0.8335, 0.552], ["Ga", 0.5003, 0.3337, 0.552], ["Ga", 0.6671, 0.6674, 0.5516], ["Ga", 0.8334, 0.0007, 0.5521], ["Ga", 0.6665, 0.1668, 0.5521], ["Ga", 0.8335, 0.5001, 0.5522], ["Ga", 1.0, 0.8333, 0.5516], ["Ga", 0.9995, 0.3328, 0.5518], ["N", 0.0, 0.5, 0.5378], ["N", 0.1667, 0.8333, 0.5378], ["N", 0.0, 0.0, 0.5378], ["N", 0.1667, 0.3333, 0.5378], ["N", 0.3333, 0.6667, 0.5378], ["N", 0.3333, 0.1667, 0.5378], ["N", 0.5, 0.5, 0.5378], ["N", 0.6667, 0.8333, 0.5378], ["N", 0.5, 0.0, 0.5378], ["N", 0.6667, 0.3333, 0.5378], ["N", 0.8333, 0.6667, 0.5378], ["N", 0.8333, 0.1667, 0.5378], ["Ga", 0.0, 0.5, 0.4954], ["Ga", 0.1667, 0.8333, 0.4954], ["Ga", 0.0, 0.0, 0.4954], ["Ga", 0.1667, 0.3333, 0.4954], ["Ga", 0.3333, 0.6667, 0.4954], ["Ga", 0.3333, 0.1667, 0.4954], ["Ga", 0.5, 0.5, 0.4954], ["Ga", 0.6667, 0.8333, 0.4954], ["Ga", 0.5, 0.0, 0.4954], ["Ga", 0.6667, 0.3333, 0.4954], ["Ga", 0.8333, 0.6667, 0.4954], ["Ga", 0.8333, 0.1667, 0.4954], ["N", 0.1667, 0.6667, 0.4816], ["N", 0.3333, 1.0, 0.4816], ["N", 0.1667, 0.1667, 0.4816], ["N", 0.3333, 0.5, 0.4816], ["N", 0.5, 0.8333, 0.4816], ["N", 0.5, 0.3333, 0.4816], ["N", 0.6667, 0.6667, 0.4816], ["N", 0.8333, 1.0, 0.4816], ["N", 0.6667, 0.1667, 0.4816], ["N", 0.8333, 0.5, 0.4816], ["N", 0.0, 0.8333, 0.4816], ["N", 1.0, 0.3333, 0.4816], ["Ga", 0.1667, 0.6667, 0.4391], ["Ga", 0.3333, 1.0, 0.4391], ["Ga", 0.1667, 0.1667, 0.4391], ["Ga", 0.3333, 0.5, 0.4391], ["Ga", 0.5, 0.8333, 0.4391], ["Ga", 0.5, 0.3333, 0.4391], ["Ga", 0.6667, 0.6667, 0.4391], ["Ga", 0.8333, 1.0, 0.4391], ["Ga", 0.6667, 0.1667, 0.4391], ["Ga", 0.8333, 0.5, 0.4391], ["Ga", 0.0, 0.8333, 0.4391], ["Ga", 1.0, 0.3333, 0.4391], ["N", 0.0, 0.5, 0.4253], ["N", 0.1667, 0.8333, 0.4253], ["N", 0.0, 0.0, 0.4253], ["N", 0.1667, 0.3333, 0.4253], ["N", 0.3333, 0.6667, 0.4253], ["N", 0.3333, 0.1667, 0.4253], ["N", 0.5, 0.5, 0.4253], ["N", 0.6667, 0.8333, 0.4253], ["N", 0.5, 0.0, 0.4253], ["N", 0.6667, 0.3333, 0.4253], ["N", 0.8333, 0.6667, 0.4253], ["N", 0.8333, 0.1667, 0.4253], ["Ga", 0.0, 0.5, 0.3829], ["Ga", 0.1667, 0.8333, 0.3829], ["Ga", 0.0, 0.0, 0.3829], ["Ga", 0.1667, 0.3333, 0.3829], ["Ga", 0.3333, 0.6667, 0.3829], ["Ga", 0.3333, 0.1667, 0.3829], ["Ga", 0.5, 0.5, 0.3829], ["Ga", 0.6667, 0.8333, 0.3829], ["Ga", 0.5, 0.0, 0.3829], ["Ga", 0.6667, 0.3333, 0.3829], ["Ga", 0.8333, 0.6667, 0.3829], ["Ga", 0.8333, 0.1667, 0.3829], ["N", 0.1667, 0.6667, 0.369], ["N", 0.3333, 1.0, 0.369], ["N", 0.1667, 0.1667, 0.369], ["N", 0.3333, 0.5, 0.369], ["N", 0.5, 0.8333, 0.369], ["N", 0.5, 0.3333, 0.369], ["N", 0.6667, 0.6667, 0.369], ["N", 0.8333, 1.0, 0.369], ["N", 0.6667, 0.1667, 0.369], ["N", 0.8333, 0.5, 0.369], ["N", 0.0, 0.8333, 0.369], ["N", 1.0, 0.3333, 0.369], ["H", 0.3333, 1.0, 0.3469], ["H", 0.1667, 0.1667, 0.3469], ["H", 0.3333, 0.5, 0.3469], ["H", 0.5, 0.8333, 0.3469], ["H", 0.6667, 0.6667, 0.3469], ["H", 0.6667, 0.1667, 0.3469], ["H", 0.8333, 0.5, 0.3469], ["H", 0.0, 0.8333, 0.3469], ["H", 1.0, 0.3333, 0.3469], ["Ga", 0.9989, 0.5001, 0.0003], ["Ga", 0.1657, 0.8302, 0.0005], ["Ga", 0.0, 0.9992, 0.0017], ["Ga", 0.1657, 0.3317, 0.9994], ["Ga", 0.3373, 0.6673, 0.9989], ["Ga", 0.3309, 0.1645, 0.0018], ["Ga", 0.5037, 0.4973, 0.9996], ["Ga", 0.6669, 0.8333, 0.0009], ["Ga", 0.4996, 0.999, 0.0001], ["Ga", 0.6647, 0.3279, 0.9996], ["Ga", 0.833, 0.667, 0.0006], ["Ga", 0.8343, 0.168, 0.0013], ["N", 0.1689, 0.6649, 0.0134], ["N", 0.3325, 0.9973, 0.0141], ["N", 0.166, 0.1665, 0.0148], ["N", 0.3357, 0.4986, 0.0124], ["N", 0.5012, 0.8343, 0.0142], ["N", 0.5005, 0.3307, 0.0139], ["N", 0.6657, 0.6659, 0.014], ["N", 0.8334, 0.0002, 0.0143], ["N", 0.6661, 0.1645, 0.0144], ["N", 0.8289, 0.4976, 0.0139], ["N", 0.0003, 0.8318, 0.0145], ["N", 0.0017, 0.3348, 0.014], ["Ga", 0.1673, 0.6664, 0.0559], ["Ga", 0.3334, 0.9994, 0.0564], ["Ga", 0.1666, 0.1671, 0.0566], ["Ga", 0.3337, 0.4999, 0.0555], ["Ga", 0.5, 0.8337, 0.0562], ["Ga", 0.5007, 0.3334, 0.0563], ["Ga", 0.6664, 0.6665, 0.0563], ["Ga", 0.8331, 0.0, 0.0565], ["Ga", 0.6663, 0.1664, 0.0564], ["Ga", 0.8323, 0.4995, 0.0561], ["Ga", 0.0001, 0.833, 0.0565], ["Ga", 0.0007, 0.3338, 0.0562], ["N", 0.0, 0.5, 0.0701], ["N", 0.1667, 0.8333, 0.0701], ["N", 0.0, 0.0, 0.0701], ["N", 0.1667, 0.3333, 0.0701], ["N", 0.3333, 0.6667, 0.0701], ["N", 0.3333, 0.1667, 0.0701], ["N", 0.5, 0.5, 0.0701], ["N", 0.6667, 0.8333, 0.0701], ["N", 0.5, 0.0, 0.0701], ["N", 0.6667, 0.3333, 0.0701], ["N", 0.8333, 0.6667, 0.0701], ["N", 0.8333, 0.1667, 0.0701], ["Ga", 0.0, 0.5, 0.1126], ["Ga", 0.1667, 0.8333, 0.1126], ["Ga", 0.0, 0.0, 0.1126], ["Ga", 0.1667, 0.3333, 0.1126], ["Ga", 0.3333, 0.6667, 0.1126], ["Ga", 0.3333, 0.1667, 0.1126], ["Ga", 0.5, 0.5, 0.1126], ["Ga", 0.6667, 0.8333, 0.1126], ["Ga", 0.5, 0.0, 0.1126], ["Ga", 0.6667, 0.3333, 0.1126], ["Ga", 0.8333, 0.6667, 0.1126], ["Ga", 0.8333, 0.1667, 0.1126], ["N", 0.1667, 0.6667, 0.1264], ["N", 0.3333, 1.0, 0.1264], ["N", 0.1667, 0.1667, 0.1264], ["N", 0.3333, 0.5, 0.1264], ["N", 0.5, 0.8333, 0.1264], ["N", 0.5, 0.3333, 0.1264], ["N", 0.6667, 0.6667, 0.1264], ["N", 0.8333, 1.0, 0.1264], ["N", 0.6667, 0.1667, 0.1264], ["N", 0.8333, 0.5, 0.1264], ["N", 0.0, 0.8333, 0.1264], ["N", 1.0, 0.3333, 0.1264], ["Ga", 0.1667, 0.6667, 0.1688], ["Ga", 0.3333, 1.0, 0.1688], ["Ga", 0.1667, 0.1667, 0.1688], ["Ga", 0.3333, 0.5, 0.1688], ["Ga", 0.5, 0.8333, 0.1688], ["Ga", 0.5, 0.3333, 0.1688], ["Ga", 0.6667, 0.6667, 0.1688], ["Ga", 0.8333, 1.0, 0.1688], ["Ga", 0.6667, 0.1667, 0.1688], ["Ga", 0.8333, 0.5, 0.1688], ["Ga", 0.0, 0.8333, 0.1688], ["Ga", 1.0, 0.3333, 0.1688], ["N", 0.0, 0.5, 0.1827], ["N", 0.1667, 0.8333, 0.1827], ["N", 0.0, 0.0, 0.1827], ["N", 0.1667, 0.3333, 0.1827], ["N", 0.3333, 0.6667, 0.1827], ["N", 0.3333, 0.1667, 0.1827], ["N", 0.5, 0.5, 0.1827], ["N", 0.6667, 0.8333, 0.1827], ["N", 0.5, 0.0, 0.1827], ["N", 0.6667, 0.3333, 0.1827], ["N", 0.8333, 0.6667, 0.1827], ["N", 0.8333, 0.1667, 0.1827], ["Ga", 0.0, 0.5, 0.2251], ["Ga", 0.1667, 0.8333, 0.2251], ["Ga", 0.0, 0.0, 0.2251], ["Ga", 0.1667, 0.3333, 0.2251], ["Ga", 0.3333, 0.6667, 0.2251], ["Ga", 0.3333, 0.1667, 0.2251], ["Ga", 0.5, 0.5, 0.2251], ["Ga", 0.6667, 0.8333, 0.2251], ["Ga", 0.5, 0.0, 0.2251], ["Ga", 0.6667, 0.3333, 0.2251], ["Ga", 0.8333, 0.6667, 0.2251], ["Ga", 0.8333, 0.1667, 0.2251], ["N", 0.1667, 0.6667, 0.239], ["N", 0.3333, 1.0, 0.239], ["N", 0.1667, 0.1667, 0.239], ["N", 0.3333, 0.5, 0.239], ["N", 0.5, 0.8333, 0.239], ["N", 0.5, 0.3333, 0.239], ["N", 0.6667, 0.6667, 0.239], ["N", 0.8333, 1.0, 0.239], ["N", 0.6667, 0.1667, 0.239], ["N", 0.8333, 0.5, 0.239], ["N", 0.0, 0.8333, 0.239], ["N", 1.0, 0.3333, 0.239], ["H", 0.3333, 1.0, 0.2611], ["H", 0.1667, 0.1667, 0.2611], ["H", 0.3333, 0.5, 0.2611], ["H", 0.5, 0.8333, 0.2611], ["H", 0.6667, 0.6667, 0.2611], ["H", 0.6667, 0.1667, 0.2611], ["H", 0.8333, 0.5, 0.2611], ["H", 0.0, 0.8333, 0.2611], ["H", 1.0, 0.3333, 0.2611], ["Sc", 0.4907, 0.1835, 0.6747], ["O", 0.3025, 0.0976, 0.7499], ["Sc", 0.8591, 0.1874, 0.8789], ["O", 0.2854, 0.3953, 0.803], ["Sc", 0.6635, 0.0033, 0.6726], ["O", 0.7376, 0.9965, 0.7154], ["O", 0.9581, 0.5058, 0.7962], ["O", 0.3948, 0.47, 0.8553], ["O", 0.4738, 0.285, 0.9127], ["O", 0.2601, 0.4645, 0.703], ["O", 0.8536, 0.0204, 0.9181], ["O", 0.0267, 0.0028, 0.6476], ["Ga", 0.0379, 0.4798, 0.8892], ["O", 0.3207, 0.9932, 0.9197], ["O", 0.4029, 0.2215, 0.8049], ["Sc", 0.6712, 0.0077, 0.9369], ["Sc", 0.0879, 0.0312, 0.8806], ["Ga", 0.8347, 0.3507, 0.9407], ["O", 0.5859, 0.6315, 0.697], ["Ga", 0.4548, 0.2266, 0.8737], ["O", 0.3277, 0.648, 0.6483], ["O", 0.7209, 0.0577, 0.8498], ["O", 0.1582, 0.826, 0.9601], ["O", 0.2464, 0.6258, 0.7937], ["O", 0.4324, 0.6418, 0.7469], ["Ga", 0.679, 0.535, 0.9355], ["O", 0.983, 0.3396, 0.694], ["Ga", 0.977, 0.981, 0.7832], ["O", 0.0122, 0.1486, 0.8662], ["O", 0.6542, 0.2996, 0.9588], ["O", 0.1693, 0.6469, 0.6932], ["O", 0.0393, 0.8653, 0.7678], ["Ga", 0.2524, 0.0622, 0.8245], ["Ga", 0.8763, 0.4379, 0.7589], ["O", 0.9731, 0.505, 0.9615], ["O", 0.0291, 0.5963, 0.7432], ["Ga", 0.0922, 0.4441, 0.7934], ["O", 0.1228, 0.1004, 0.8088], ["O", 0.3267, 0.1584, 0.9616], ["O", 0.0249, 0.8182, 0.7006], ["Ga", 0.0088, 0.8345, 0.661], ["O", 0.456, 0.3969, 0.7575], ["O", 0.6533, 0.8432, 0.6474], ["O", 0.1397, 0.1567, 0.7014], ["Ga", 0.276, 0.8692, 0.8498], ["O", 0.2792, 0.8113, 0.7478], ["O", 0.2763, 0.1844, 0.8589], ["Sc", 0.048, 0.2665, 0.7257], ["O", 0.5518, 0.611, 0.8005], ["O", 0.0006, 0.0002, 0.9616], ["O", 0.4849, 0.81, 0.6923], ["Ga", 0.0048, 0.1743, 0.9388], ["O", 0.5971, 0.3636, 0.8533], ["Ga", 0.505, 0.6807, 0.6649], ["O", 0.677, 0.4712, 0.8029], ["O", 0.0031, 0.8605, 0.9163], ["Sc", 0.6238, 0.7841, 0.7279], ["O", 0.0022, 0.4726, 0.6472], ["Sc", 0.5497, 0.9734, 0.8736], ["Sc", 0.1739, 0.3054, 0.8422], ["Ga", 0.146, 0.4693, 0.6708], ["O", 0.1327, 0.652, 0.9091], ["O", 0.329, 0.1727, 0.6482], ["O", 0.7061, 0.4153, 0.7514], ["O", 0.8089, 0.4941, 0.9194], ["Sc", 0.2417, 0.6088, 0.7327], ["Sc", 0.9891, 0.6693, 0.9341], ["O", 0.5007, 0.0064, 0.9593], ["Ga", 0.3883, 0.5839, 0.7862], ["O", 0.3701, 0.7832, 0.8615], ["O", 0.6661, 0.3425, 0.6487], ["O", 0.6724, 0.8387, 0.9604], ["O", 0.159, 0.1529, 0.9178], ["Ga", 0.0021, 0.638, 0.7054], ["O", 0.7238, 0.7101, 0.7484], ["Ga", 0.8379, 0.3391, 0.6709], ["Sc", 0.1191, 0.9979, 0.7285], ["Sc", 0.3322, 0.3417, 0.9326], ["O", 0.6682, 0.1227, 0.9046], ["O", 0.2607, 0.903, 0.8106], ["O", 0.8175, 0.9775, 0.7908], ["Sc", 0.6743, 0.517, 0.6729], ["O", 0.3588, 0.0004, 0.6981], ["O", 0.1642, 0.4588, 0.8679], ["Ga", 0.3833, 0.9937, 0.7374], ["O", 0.5253, 0.5363, 0.6462], ["Ga", 0.1651, 0.9984, 0.9398], ["O", 0.1355, 0.9074, 0.8573], ["O", 0.0061, 0.2874, 0.8161], ["Ga", 0.841, 0.8508, 0.9357], ["O", 0.1616, 0.3125, 0.9596], ["O", 0.9608, 0.3226, 0.9161], ["O", 0.8851, 0.3819, 0.865], ["Ga", 0.6471, 0.5562, 0.7703], ["O", 0.1637, 0.8279, 0.6469], ["O", 0.8386, 0.5001, 0.6908], ["Sc", 0.3244, 0.8301, 0.673], ["O", 0.3794, 0.5281, 0.9156], ["O", 0.1666, 0.3283, 0.6475], ["Ga", 0.4747, 0.1524, 0.9394], ["Ga", 0.1725, 0.1759, 0.6629], ["O", 0.068, 0.1215, 0.7536], ["O", 0.6728, 0.1885, 0.6934], ["Ga", 0.5141, 0.6867, 0.9357], ["Sc", 0.318, 0.8125, 0.932], ["O", 0.8374, 0.1781, 0.961], ["Sc", 0.4944, 0.4307, 0.8244], ["O", 0.678, 0.6898, 0.9182], ["O", 0.5169, 0.4867, 0.9589], ["O", 0.8315, 0.6817, 0.9604], ["Sc", 0.7728, 0.4001, 0.8299], ["O", 0.5074, 0.3531, 0.6943], ["O", 0.4912, 0.9999, 0.649], ["O", 0.3679, 0.6949, 0.9597], ["O", 0.807, 0.1687, 0.6482], ["O", 0.4346, 0.0551, 0.861], ["Sc", 0.5675, 0.2584, 0.7767], ["Sc", 0.2666, 0.2395, 0.7753], ["Sc", 0.1371, 0.7542, 0.7791], ["Sc", 0.8088, 0.1288, 0.809], ["O", 0.8684, 0.2649, 0.7503], ["O", 0.8413, 0.6887, 0.6478], ["O", 0.5596, 0.0936, 0.7524], ["Sc", 0.4315, 0.4547, 0.7166], ["Ga", 0.7144, 0.1416, 0.7294], ["O", 0.5073, 0.8359, 0.9128], ["Sc", 0.359, 0.596, 0.8758], ["O", 0.1457, 0.4183, 0.7555], ["O", 0.7009, 0.2357, 0.8043]]}, "definitions": "The barrier for holes is the channel's valence edge less the insulator's, and that for electrons is the insulator's conduction edge less the channel's. By our own rule, the glass's valence edge passes over one filled level for every 20 anions, which in oxides usually puts it 0.2 to 0.7 eV under the highest, and with nitrogen can put it further. Its conduction edge passes over up to as many empty levels that are spread over fewer than ten atoms.", "run_times": ["r²SCAN and HSE06 on the channel's crystal (4 atoms): 11 s on 16 vCPUs (Intel Xeon).", "melt, quench and vibrations of the glass with PET-MAD, 6 runs (115 atoms): 1,742 to 2,979 s each on 4 vCPUs (AMD EPYC, Intel Xeon).", "r²SCAN relaxation of the glass in the DFT code, 6 runs (115 atoms): 110 to 466 s each on 16 vCPUs (AMD EPYC, Intel Xeon).", "levels of the glass in the DFT code, once with HSE06 and twice with dielectric-dependent PBE0, 6 runs (115 atoms): 327 to 579 s each on 16 vCPUs (AMD EPYC).", "melt and quench of the insulator on the channel with PET-MAD, 10 runs (297 atoms): 629 to 1,609 s each on 16 vCPUs (AMD EPYC, Intel Xeon).", "r²SCAN relaxation of the stack in the DFT code, 10 runs (387 atoms): 337 to 1,281 s each on 16 vCPUs (Intel Xeon)."]}